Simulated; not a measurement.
{"title": "H(g) + H* → H₂(g), at a surface C atom at a step's edge on H-covered 4H-SiC(0001) with bilayer steps", "sort": "abstraction by a radical", "process": "epitaxy on 4H-SiC from the vapour, or its doping, pretreatment or contamination", "equation": "H(g) + H* → H₂(g)", "surface": "H-covered 4H-SiC(0001) with bilayer steps: the face that ends in Si, with a strip of the top bilayer, four zigzag chains wide, that runs along ⟨11-20⟩ and repeats every eight. The slab is two atomic layers thinner between the strips. The site is at the edge that ends in atoms with one dangling bond each. At the other edge, a top atom of Si is bonded to the lower terrace, and one of C bears two H. The terraces are far narrower than an off-axis wafer's, and only one of the polytype's two sorts of bilayer is on top. Each dangling bond bears H. The site is a surface C atom at a step's edge. In the equation, * marks a group on the surface.", "molecules": ["atomic hydrogen"], "series": [{"series": "abstraction by a radical, as the face changes (reaction: H(g) + H* → H₂(g); crystal: 4H-SiC; cover of the other sites: H)", "what_changes": "the face", "here": "(0001) with bilayer steps, at a surface C atom at a step's edge"}, {"series": "abstraction by a radical, as the reaction changes (crystal: 4H-SiC; face: (0001) with bilayer steps; cover of the other sites: H; at a surface C atom at a step's edge)", "what_changes": "the reaction", "here": "H(g) + H* → H₂(g)"}], "method": {"slab": "The slab has 6 atomic layers, and was built at the bulk's r²SCAN+rVV10 lattice constants. Its lowest two layers are held, as is the underside's ending of H. The top's reconstruction and cover were chosen, and weren't tested against others. For this record DFT relaxed all but the 96 held atoms of the slab's 224 (Si₈₀C₈₀H₆₄), in a periodic cell of 12.30 by 21.30 Å at 90° (2.62 nm²) that is 22.5 Å high.", "dft": "Plane-wave PAW DFT in our DFT code, with a cutoff of 510 eV (around which the plane waves fade out), the single k-point (0.25, 0.25), Gaussian smearing of 0.02 eV and a dipole correction. Each gas is one molecule in a box, at the same cutoff. Structures were converged on r²SCAN+rVV10's own forces, to 0.03 eV/Å unless a doubt says otherwise, by our optimiser, in which a learned potential only chooses the next point. Each energy is then a single point with a search for lower electronic states, magnetic ones included. The values in HSE06-D3(BJ), rev-vdW-DF2, RPBE and ωB97M-V are such single points on r²SCAN+rVV10's structures, and not those methods' own minima or saddles. RPBE has no dispersion term, so can put a state that dispersion binds, as it does a large adsorbed molecule, far too high.", "search": "Paths were searched with the potential PET-MAD (PET-MAD-S 1.6, learned from r²SCAN without spin), with D3(BJ) added. From 1 choice of reacting atoms it relaxed 80 poses with the bonds half made, tried to climb from 1 of them to saddles, and drove the bonds from 26 other starts, and found 3 paths, repeats included. One of the lowest paths was then tried in DFT. Each saddle has a negative curvature in DFT, and was followed down on both sides. A lower path, or another reaction altogether, may exist. Any barrier between the gas and the path's start wasn't searched for in DFT.", "clusters": "A value “on a cluster” is the slab's in ωB97M-V, plus the named method's less ωB97M-V's on CH11Si3, which is cut from each structure around the reacting atoms, with H on its 7 cut bonds. A gas is its own cluster. Those runs are our DFT code's, all-electron and scalar-relativistic, with the functionals in x2c-TZVPPall with added diffuse functions, and with no counterpoise correction. CCSD(T) is on restricted Hartree–Fock orbitals, with a frozen core and frozen natural orbitals, in x2c-TZVPPall, and MP2 adds the step to x2c-QZVPPall with diffuse functions, without extrapolating. Whatever the cluster leaves out, such as most of a molecule's binding by dispersion, stays the hybrid's. As a test of the cut, the change from r²SCAN+rVV10 to ωB97M-V in the barrier differs by 0.09 eV between cluster and slab, or 44% of that value.", "zero_point_terms": "They are harmonic, from the vibrations of 8 atoms at and around the reacting bonds, with all the others held. Each is for r²SCAN+rVV10's own states, and needn't suit a method whose value is between others.", "warnings": "The optimiser's points go through the program's interface for dynamics, which can warn of a trajectory's energy whenever the search jumps to an unrelated structure. A real change of electronic state at a given structure shows against its single point, and is then listed as a doubt."}, "known_errors": ["This sort of step missed our check against measurements. Against 3 measured activation energies for an H atom to take hydrogen from silicon or diamond, with zero-point terms added and the lowest of our mechanisms for each, r²SCAN+rVV10 was off by 0.15 eV on average (131% of their mean size), and too low in each. Most of that error is diamond's, as silicon has almost no barrier.", "In 94 random steps of this kind, a second search with two to four times the tries found a path more than 0.1 eV lower, or one with no barrier, in 6, where barriers averaged 1.0 eV. Six slower ones hadn't ended, and neither search can find a mechanism that wasn't among its routes.", "On our structures, mostly of non-metals, VASP's single points repeated 133 of r²SCAN+rVV10's barriers to 0.008 eV on average (1% of their mean size), and 159 reaction energies to 0.012 eV (1%). A finer k-mesh moved such values by under 0.01 eV on average (under 1%), and by 0.17 eV at most.", "Energies are electronic ones, extrapolated to no smearing, with no zero-point, thermal or entropy terms and no spin–orbit coupling. They hold for this slab and coverage, and the slab's size wasn't varied for this case."], "reacting_bonds": {"site_and_mechanism": "the radical bonds to the H atom", "bonds_to_form": ["H225–H223"], "bonds_to_break": ["C30–H223"]}, "outcome": "One saddle was found on the path.", "values": [{"quantity": "barrier", "definition": "The energy of the saddle less that of intermediate 1. That minimum lies above the reactants apart in ωB97M-V, so there the rise from the gas is larger.", "eV": {"r²SCAN+rVV10": 0.2, "CCSD(T) on a cluster": 0.4, "HSE06-D3(BJ)": 0.3, "rev-vdW-DF2": 0.11, "RPBE": 0.17, "ωB97M-V": 0.38}, "agreement": "The slab's 4 methods with dispersion span 0.27 eV, or 135% of r²SCAN+rVV10's value.", "zero_point_term_to_add_eV": {"r²SCAN+rVV10": -0.06}}, {"quantity": "saddle's energy from the gas", "definition": "The energy of the saddle less that of the reactants apart. It's negative where the saddle lies below the gas's level.", "eV": {"r²SCAN+rVV10": 0.11, "CCSD(T) on a cluster": 0.41, "HSE06-D3(BJ)": 0.26, "rev-vdW-DF2": 0.01, "RPBE": 0.26, "ωB97M-V": 0.42}, "agreement": "The slab's 4 methods with dispersion agree on the sign, and span 0.41 eV, or 373% of r²SCAN+rVV10's value. RPBE, without dispersion, has the same sign as r²SCAN+rVV10.", "zero_point_term_to_add_eV": {"r²SCAN+rVV10": -0.04}}, {"quantity": "reverse barrier", "definition": "The energy of the saddle less that of the path's end.", "eV": {"r²SCAN+rVV10": 0.41, "CCSD(T) on a cluster": 0.54, "HSE06-D3(BJ)": 0.38, "rev-vdW-DF2": 0.4, "RPBE": 0.54, "ωB97M-V": 0.52}, "agreement": "The slab's 4 methods with dispersion span 0.14 eV, or 34% of r²SCAN+rVV10's value.", "zero_point_term_to_add_eV": {"r²SCAN+rVV10": -0.05}}, {"quantity": "largest rise", "definition": "Each method's own largest rise from one state to a later one, between the reactants and the products, among the states that it calculated. In r²SCAN+rVV10 it's from intermediate 1 to the saddle.", "eV": {"r²SCAN+rVV10": 0.2, "CCSD(T) on a cluster": 0.41, "HSE06-D3(BJ)": 0.3, "rev-vdW-DF2": 0.11, "RPBE": 0.26, "ωB97M-V": 0.42}, "agreement": "The slab's 4 methods with dispersion span 0.31 eV, or 155% of r²SCAN+rVV10's value.", "zero_point_term_to_add_eV": {"r²SCAN+rVV10": -0.06}}, {"quantity": "adsorption energy", "definition": "The energy of intermediate 1 less that of the reactants apart. It's negative where the gas binds, before it reacts. Only places near the reacting sites were searched.", "eV": {"r²SCAN+rVV10": -0.09, "CCSD(T) on a cluster": 0.01, "HSE06-D3(BJ)": -0.04, "rev-vdW-DF2": -0.1, "RPBE": 0.08, "ωB97M-V": 0.03}, "agreement": "The slab's 4 methods with dispersion lie on both sides of zero, and span 0.13 eV. RPBE, without dispersion, has the opposite sign to r²SCAN+rVV10.", "zero_point_term_to_add_eV": {"r²SCAN+rVV10": 0.02}}, {"quantity": "reaction energy", "definition": "The energy of the products apart less that of the reactants apart. It's negative where the step releases energy. The surface after was relaxed from this path's end, and may not be in its lowest form.", "eV": {"r²SCAN+rVV10": -0.25, "CCSD(T) on a cluster": -0.07, "HSE06-D3(BJ)": -0.04, "rev-vdW-DF2": -0.33, "RPBE": -0.32, "ωB97M-V": -0.03}, "agreement": "The slab's 4 methods with dispersion agree on the sign, and span 0.30 eV, or 120% of r²SCAN+rVV10's value. RPBE, without dispersion, has the same sign as r²SCAN+rVV10.", "zero_point_term_to_add_eV": {"r²SCAN+rVV10": -0.03}}, {"quantity": "reaction energy before anything leaves", "definition": "The energy of the path's end less that of the reactants apart.", "eV": {"r²SCAN+rVV10": -0.3, "CCSD(T) on a cluster": -0.14, "HSE06-D3(BJ)": -0.12, "rev-vdW-DF2": -0.39, "RPBE": -0.29, "ωB97M-V": -0.1}, "agreement": "The slab's 4 methods with dispersion agree on the sign, and span 0.29 eV, or 97% of r²SCAN+rVV10's value. RPBE, without dispersion, has the same sign as r²SCAN+rVV10.", "zero_point_term_to_add_eV": {"r²SCAN+rVV10": 0.01}}, {"quantity": "desorption energy of what leaves", "definition": "The energy of the products apart less that of the path's end. It includes the surface's relaxation afterwards, and no barrier to it was searched for.", "eV": {"r²SCAN+rVV10": 0.05, "CCSD(T) on a cluster": 0.07, "HSE06-D3(BJ)": 0.08, "rev-vdW-DF2": 0.06, "RPBE": -0.04, "ωB97M-V": 0.07}, "agreement": "The slab's 4 methods with dispersion agree on the sign, and span 0.03 eV. RPBE, without dispersion, has the opposite sign to r²SCAN+rVV10.", "zero_point_term_to_add_eV": {"r²SCAN+rVV10": -0.04}}], "rate_constants": {"about": "log₁₀ of rates in s⁻¹ over one saddle at one site, by harmonic transition-state theory. Each takes its method's energies, and r²SCAN+rVV10's quantum vibrations of the atoms that the zero-point terms cover, with those under 50 cm⁻¹ raised to that. The spread is that of the methods with dispersion. It isn't the whole error, since tunnelling, other paths, anharmonic motion and the other atoms' entropy are left out. None is given where a barrier is too low for the theory, or from a molecule that the method binds by under 3kT. They haven't been checked against measurements, and aren't rates of growth or etching.", "tables": [{"of": "From the gas over the saddle. It's for a free site and an ideal gas at 1 Torr, and holds while adsorbed molecules mostly desorb again. None is given where they would mostly fill the site.", "rates": [{"celsius": 1100, "log10_per_second": {"r²SCAN+rVV10": 5.2, "CCSD(T) on a cluster": 4.1, "HSE06-D3(BJ)": 4.7, "rev-vdW-DF2": null, "RPBE": 4.7, "ωB97M-V": 4.1}}, {"celsius": 1350, "log10_per_second": {"r²SCAN+rVV10": 5.3, "CCSD(T) on a cluster": 4.4, "HSE06-D3(BJ)": 4.8, "rev-vdW-DF2": null, "RPBE": 4.8, "ωB97M-V": 4.3}}, {"celsius": 1600, "log10_per_second": {"r²SCAN+rVV10": 5.3, "CCSD(T) on a cluster": 4.5, "HSE06-D3(BJ)": 4.9, "rev-vdW-DF2": null, "RPBE": 4.9, "ωB97M-V": 4.5}}]}]}, "notes": ["Where two minima follow each other on the path, the saddle between them wasn't located. They can differ in conformation or in bonding.", "In the potential, 3 of the 3 paths that were found reached the product with no saddle."], "states": {"about": "All of these are r²SCAN+rVV10's, unless a key names another method. An atom's number is its place in the cell, and a bonded neighbour is any atom within about 1.3 times the sum of the covalent radii, which at a saddle can be a mere contact. Energies count from the surface before the step, with any arriving gas far away. An imaginary wavenumber is from DFT's curvature along a direction that the optimiser's model gave, so its size is a lower limit. Stiff vibrations are the harmonic ones above 1300 cm⁻¹, of the atoms around the reacting bonds alone. Bader's charges are left out where their basins were doubtful, and on a slab with covalent bonds between like atoms, where their signs can mislead. Löwdin's are on another scale, and are too positive by the electrons that their orbitals miss, as their mean shows. Atoms' moments are Hirshfeld's. A slab's gap and edges are those of the whole thin slab at its k-points, surface states and underside included, so they aren't the material's own. Those points omit Γ, so they can overstate even the slab's gap, and serve only to compare states. Where a molecule has no bound empty level, its LUMO is a state of its box. The dipole is the whole cell's, and is positive where its positive end is on top.", "in_order": [{"state": "the surface before the step", "is": "a minimum", "lengths_Å": {"C30–H223": 1.1}, "stiff_vibrations_per_cm": [2171, 2179, 3015], "bonded_neighbours_Å": {"C30": "H223 1.10, Si15 1.87, Si14 1.87, Si46 1.88", "H223": "C30 1.10"}, "loewdin_charges_e": {"C30": -0.95, "H223": 0.21, "mean of all atoms": 0.04}, "gap_eV": {"r²SCAN+rVV10": 3.36, "HSE06-D3(BJ)": 3.98}, "band_edges_from_the_vacuum_eV": {"r²SCAN+rVV10": {"highest_filled": -5.94, "lowest_empty": -2.58}, "HSE06-D3(BJ)": {"highest_filled": -6.33, "lowest_empty": -2.34}}, "dipole_e_Å": -2.38}, {"state": "the arriving gas", "is": "an atom of H", "bonded_neighbours_Å": {"H225": "none"}, "loewdin_charges_e": {"H225": 0.0, "mean of all atoms": 0.0}, "moments_muB": {"molecule": 1.0, "H225": 1.0}}, {"state": "the path's start", "is": "a minimum", "energy_eV": -0.06, "lengths_Å": {"H225–H223": 2.45, "C30–H223": 1.1}}, {"state": "intermediate 1", "is": "a minimum", "energy_eV": -0.09, "lengths_Å": {"H225–H223": 2.41, "C30–H223": 1.1}, "stiff_vibrations_per_cm": [2172, 2180, 2994], "bonded_neighbours_Å": {"C30": "H223 1.10, Si14 1.87, Si15 1.87, Si46 1.88", "H223": "C30 1.10", "H225": "none"}, "loewdin_charges_e": {"C30": -0.94, "H223": 0.21, "H225": -0.01, "mean of all atoms": 0.04}, "moments_muB": {"cell": 1.0, "H225": 0.83}, "gap_eV": {"r²SCAN+rVV10": 2.74, "HSE06-D3(BJ)": 3.91}, "dipole_e_Å": -2.4}, {"state": "the saddle", "is": "a saddle", "energy_eV": 0.11, "lengths_Å": {"H225–H223": 0.94, "C30–H223": 1.35}, "angles_deg": {"C30–H223–H225": 175}, "imaginary_wavenumber_per_cm": 1145, "stiff_vibrations_per_cm": [1531, 2177, 2184], "bonded_neighbours_Å": {"C30": "H223 1.35, Si15 1.86, Si14 1.86, Si46 1.87", "H223": "H225 0.94, C30 1.35", "H225": "H223 0.94"}, "loewdin_charges_e": {"C30": -0.85, "H223": 0.09, "H225": 0.0, "mean of all atoms": 0.04}, "moments_muB": {"cell": 1.0, "H225": 0.38, "C30": 0.34}, "gap_eV": {"r²SCAN+rVV10": 1.98, "HSE06-D3(BJ)": 2.67}, "dipole_e_Å": -2.41}, {"state": "the path's end", "is": "a minimum", "energy_eV": -0.3, "lengths_Å": {"H225–H223": 0.74, "C30–H223": 2.73}, "stiff_vibrations_per_cm": [2179, 2186, 4374], "bonded_neighbours_Å": {"C30": "Si14 1.85, Si15 1.85, Si46 1.85", "H223": "H225 0.74", "H225": "H223 0.74"}, "loewdin_charges_e": {"C30": -0.78, "H223": 0.01, "H225": 0.05, "mean of all atoms": 0.04}, "moments_muB": {"cell": 1.0, "C30": 0.6}, "gap_eV": {"r²SCAN+rVV10": 1.66, "HSE06-D3(BJ)": 2.36}, "dipole_e_Å": -2.4}, {"state": "the surface after the step", "is": "a minimum", "stiff_vibrations_per_cm": [2178, 2186], "bonded_neighbours_Å": {"C30": "Si14 1.85, Si15 1.85, Si46 1.85"}, "loewdin_charges_e": {"C30": -0.78, "mean of all atoms": 0.04}, "moments_muB": {"cell": 1.0, "C30": 0.61}, "gap_eV": {"r²SCAN+rVV10": 1.69, "HSE06-D3(BJ)": 2.38}, "band_edges_from_the_vacuum_eV": {"r²SCAN+rVV10": {"highest_filled": -5.94, "lowest_empty": -4.25}, "HSE06-D3(BJ)": {"highest_filled": -6.32, "lowest_empty": -3.94}}, "dipole_e_Å": -2.4}, {"state": "the leaving gas", "is": "a molecule of H₂", "lengths_Å": {"H225–H223": 0.74}, "stiff_vibrations_per_cm": [4431], "bonded_neighbours_Å": {"H223": "H225 0.74", "H225": "H223 0.74"}, "loewdin_charges_e": {"H223": 0.04, "H225": 0.04, "mean of all atoms": 0.04}, "homo_lumo_gap_eV": {"r²SCAN+rVV10": 10.91, "HSE06-D3(BJ)": 11.48}}]}, "structures": {"about": "Positions in Å of the reacting groups and the atoms that hold them, with the vacuum along +z. The slab is periodic in its plane, so two bonded atoms may be printed a cell apart. The minima and saddles are r²SCAN+rVV10's.", "the path's start": "Si14 3.08 8.77 12.75; Si15 6.15 8.77 12.75; C30 4.61 9.64 12.12; Si46 4.61 9.74 10.24; H223 4.61 10.65 12.54; H225 4.63 10.66 14.99", "the saddle": "Si14 3.07 8.76 12.76; Si15 6.16 8.76 12.76; C30 4.61 9.58 12.10; Si46 4.61 9.76 10.24; H223 4.61 10.76 12.76; H225 4.61 11.53 13.29", "the path's end": "Si14 3.06 8.78 12.76; Si15 6.16 8.78 12.76; C30 4.61 9.50 12.06; Si46 4.61 9.75 10.23; H223 4.62 11.45 13.97; H225 4.62 11.97 14.50"}, "run_times": ["relaxations with the learned potential PET-MAD and D3(BJ) (224 atoms): 48 s on 8 vCPUs (AMD EPYC).", "search for the step's paths with the learned potential PET-MAD and D3(BJ) (225 atoms): 2,569 s on 16 vCPUs (Intel Xeon).", "r²SCAN+rVV10 relaxation in our DFT code, with the learned potential PET-MAD choosing the steps, 2 runs (223 to 224 atoms): 59 to 264 s each on 16 vCPUs (AMD EPYC).", "r²SCAN+rVV10 single point in our DFT code, with a search for lower electronic states, 6 runs (223 to 225 atoms): 127 to 255 s each on 16 vCPUs (AMD EPYC).", "r²SCAN+rVV10 relaxation of a molecule in our DFT code, with the learned potential PET-MAD choosing the steps, 2 runs (1 to 2 atoms): 16 to 35 s each on 8 vCPUs (AMD EPYC).", "r²SCAN+rVV10 single point of a molecule in our DFT code, with a search for lower electronic states, 2 runs (1 to 2 atoms): 17 to 34 s each on 8 vCPUs (AMD EPYC).", "r²SCAN+rVV10 search for saddles and their ends in our DFT code, with the learned potential PET-MAD choosing the steps (225 atoms): 1,719 s on 16 vCPUs (AMD EPYC).", "rev-vdW-DF2 single point of a molecule in our DFT code, with a search for lower electronic states, 2 runs (1 to 2 atoms): 10 to 15 s each on 8 vCPUs (AMD EPYC, Intel Xeon).", "RPBE single point of a molecule in our DFT code, with a search for lower electronic states, 2 runs (1 to 2 atoms): 6 to 7 s each on 8 vCPUs (AMD EPYC).", "HSE06-D3(BJ) single point of a molecule in our DFT code, with a search for lower electronic states, 2 runs (1 to 2 atoms): 8 to 10 s each on 8 vCPUs (AMD EPYC).", "ωB97M-V single point of a molecule in our DFT code, with a search for lower electronic states, 2 runs (1 to 2 atoms): 18 to 27 s each on 8 vCPUs (AMD EPYC).", "rev-vdW-DF2 single point in our DFT code, with a search for lower electronic states (224 atoms): 98 s on 16 vCPUs (AMD EPYC).", "RPBE single point in our DFT code, with a search for lower electronic states (224 atoms): 62 s on 16 vCPUs (AMD EPYC).", "HSE06-D3(BJ) single point in our DFT code, with a search for lower electronic states (224 atoms): 30 s on one H200.", "ωB97M-V single point in our DFT code, with a search for lower electronic states (224 atoms): 82 s on one H200.", "rev-vdW-DF2 single points on 4 structures in our DFT code, with a search for lower electronic states (225 atoms): 503 s on 16 vCPUs (AMD EPYC).", "RPBE single points on 4 structures in our DFT code, with a search for lower electronic states (225 atoms): 680 s on 16 vCPUs (Intel Xeon).", "HSE06-D3(BJ) single points on 4 structures in our DFT code, with a search for lower electronic states (225 atoms): 82 s on one H200.", "ωB97M-V single points on 4 structures in our DFT code, with a search for lower electronic states (225 atoms): 360 s on one H200.", "r²SCAN+rVV10 force constants by finite differences in our DFT code, 5 runs (223 to 225 atoms): 519 to 1,349 s each on 16 vCPUs (AMD EPYC).", "r²SCAN+rVV10 force constants by finite differences in our DFT code, 2 runs (1 to 2 atoms): 22 to 24 s each on 8 vCPUs (AMD EPYC).", "single points of a molecule or a capped cluster in HSE06-D3(BJ), ωB97M-V, r²SCAN+rVV10, in a triple-zeta basis, in our DFT code, 7 runs (1 to 15 atoms): 3 to 11 s each on 8 vCPUs (AMD EPYC).", "CCSD(T) of a molecule or a capped cluster in a triple-zeta basis, with MP2 in a quadruple-zeta one, in our DFT code, 7 runs (1 to 15 atoms): 2 to 412 s each on 8 vCPUs (AMD EPYC)."]}